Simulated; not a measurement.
{"formula": "Ba2Pb2Cu2TaO8Cl", "space_group": "P4/mmm", "property": "magnetic ground state among collinear orders", "method": {"name": "r²SCAN", "program": "dft", "known_error": "On insulators without a U in our tests, it told rightly whether a magnet has a net moment or is an antiferromagnet in 124 of 135, missed measured ordered moments by 0.4 μB on average, and gave an order to 9 of 22 that really have none. Its competing phases and elements may have used any of our builds. Put on one zero, their energies agreed within 0.13 meV per atom in nine of ten, but about one magnetic run in fifty ended in another state."}, "notes": ["The moments are spins alone, and a site's is that within a sphere whose radius is about 0.4 of its atom's shortest bond.", "The values with spin–orbit coupling rest on a further run, with no atom moved and the spins started along c. All the others leave it out.", "r²SCAN binds monovalent Cu in oxides too weakly against divalent Cu and the metal, by about 0.1 eV for each Cu atom in our test against measurement. So it makes Cu₂O unstable against CuO and Cu, though the real one is stable."], "caution": "Some of these results are doubtful; see the notes after them.", "structure": {"cell": {"a": 3.96, "c": 15.687}, "sites": [["Ba", "2g", 0, 0, 0.1507], ["Pb", "2g", 0, 0, 0.3801], ["Cu", "2h", 0.5, 0.5, 0.2778], ["Ta", "1c", 0.5, 0.5, 0], ["O", "2f", 0, 0.5, 0], ["O", "2h", 0.5, 0.5, 0.1252], ["O", "4i", 0, 0.5, 0.2879], ["Cl", "1d", 0.5, 0.5, 0.5]], "relaxed_in": "r²SCAN", "starting_structure": "a calculated one from the Materials Project"}, "values": {"magnetic_order": "antiferromagnetic", "kind_of_order_is_decided_in_this_method": true, "net_moment_μB_per_formula_unit": 0.0, "site_moments_μB": {"Cu": [0.54, -0.54]}, "with_spin_orbit": {"sizes_of_spin_moments_μB": {"Cu": 0.53}}, "without_it_on_the_same_k_points": {"sizes_of_spin_moments_μB": {"Cu": 0.53}}, "list_of_orders": [{"order": "the ground state's order (spins opposed in all of the Cu–Cu pairs at 3.96 Å, all at 7.01 Å and none at 8.73 Å)", "energy_meV_per_magnetic_atom": -103}, {"order": "spins opposed in half of the Cu–Cu pairs at 3.96 Å, all at 7.01 Å and none at 8.73 Å", "energy_meV_per_magnetic_atom": -14.3}, {"order": "no moments", "energy_meV_per_magnetic_atom": -13.9}, {"order": "spins opposed in none of the Cu–Cu pairs at 3.96 Å, all at 7.01 Å and none at 8.73 Å (0.2 μB on Cu)", "energy_meV_per_magnetic_atom": -0.7}, {"order": "parallel spins (0.2 μB on Cu)", "energy_meV_per_magnetic_atom": 0}]}, "ground_state": {"method": "r²SCAN", "program": "dft", "energy_above_hull_meV_per_atom": 6}, "notes_on_the_results": {"notes": ["By their coarse meshes of k-points, the list's energies can be several meV off.", "The crystal's relaxation began in space group Amm2 with 16 atoms in the primitive cell, and ended within 0.03 Å of the higher symmetry of space group P4/mmm.", "Spins are opposed in all of the Cu–Cu pairs at 3.96 Å and in none at 5.60 Å. The spins form (111) layers 1.2 to 1.5 Å apart, two up and two down. The pairs that O bridges at over 140° are Cu–O–Cu at 3.96 Å (171°), all opposed.", "This is the lowest state found from ten collinear starts. The list's distances and energies, per Cu, are from rougher runs with fewer k-points, on the structure relaxed from parallel spins. With the two compared states relaxed and with the full k-points, this state lies 95 meV per Cu below parallel spins. The list leaves out further states, from −0.1 up. In the list, the states at −14.3, −13.9, −0.7 and 0 are metals.", "Without a U, the gap in r²SCAN of a compound with moments on an open d shell can be several times too narrow."]}}